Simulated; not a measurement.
{"formula": "Zr2ON2", "space_group": "P1", "property": "electric field gradients and quadrupole couplings", "method": {"name": "r²SCAN", "program": "dft", "known_error": "In our tests on 74 crystals, 83 quadrupole couplings of various elements lay typically 10% from the measured ones, and within 25% four times in five, though small ones can be far off."}, "notes": ["The gradients are for atoms at rest. Vzz is the tensor's principal value of largest size. A coupling is the size of eQVzz/h, for the isotope's tabulated quadrupole moment Q (Stone, IAEA, INDC(NDS)-0833, 2021). A site's number counts its element's sites in the structure's order.", "The remaining notes are on the crystal's structure and ground state.", "The gap in r²SCAN is typically 20 to 30% too narrow, by our tests."], "caution": "Some of these results are doubtful; see the notes after them.", "structure": {"cell": {"a": 8.776, "b": 8.785, "c": 8.794, "alpha": 109.49, "beta": 109.44, "gamma": 109.38}, "sites": [["Zr", "1a", 0, 0, 0], ["Zr", "1a", 0.0001, 0.4952, 0.5037], ["Zr", "1a", 0.0305, 0.2351, 0.7138], ["Zr", "1a", 0.2137, 0.4515, 0.1718], ["Zr", "1a", 0.2412, 0.6901, 0.9569], ["Zr", "1a", 0.2663, 0.2159, 0.4764], ["Zr", "1a", 0.2871, 0.9577, 0.7471], ["Zr", "1a", 0.4656, 0.1802, 0.2175], ["Zr", "1a", 0.4935, 0.4168, 0.9267], ["Zr", "1a", 0.4975, 0.9235, 0.4316], ["Zr", "1a", 0.53, 0.7405, 0.719], ["Zr", "1a", 0.7133, 0.4504, 0.6694], ["Zr", "1a", 0.737, 0.1908, 0.9545], ["Zr", "1a", 0.7553, 0.708, 0.4541], ["Zr", "1a", 0.7787, 0.9492, 0.2456], ["Zr", "1a", 0.9691, 0.6726, 0.2183], ["O", "1a", 0.0079, 0.2385, 0.443], ["O", "1a", 0.0199, 0.9345, 0.2267], ["O", "1a", 0.2001, 0.9301, 0.9525], ["O", "1a", 0.4774, 0.6574, 0.4335], ["O", "1a", 0.5203, 0.9455, 0.1857], ["O", "1a", 0.7665, 0.4451, 0.9338], ["O", "1a", 0.7998, 0.7444, 0.7366], ["O", "1a", 0.9848, 0.432, 0.2344], ["N", "1a", 0.0195, 0.7467, 0.4922], ["N", "1a", 0.2162, 0.7189, 0.2044], ["N", "1a", 0.232, 0.1582, 0.6851], ["N", "1a", 0.2592, 0.2488, 0.235], ["N", "1a", 0.2825, 0.6945, 0.7265], ["N", "1a", 0.2971, 0.4804, 0.9793], ["N", "1a", 0.4828, 0.4773, 0.7028], ["N", "1a", 0.4894, 0.1715, 0.4742], ["N", "1a", 0.5108, 0.9771, 0.6902], ["N", "1a", 0.5206, 0.2146, 0.0063], ["N", "1a", 0.7075, 0.6754, 0.1897], ["N", "1a", 0.7145, 0.4365, 0.421], ["N", "1a", 0.7384, 0.9655, 0.9969], ["N", "1a", 0.777, 0.9765, 0.5022], ["N", "1a", 0.9772, 0.1947, 0.9209], ["N", "1a", 0.9775, 0.4662, 0.7359]], "relaxed_in": "r²SCAN", "starting_structure": "a calculated one from the Materials Project"}, "values": {"sites": {"Zr1": {"Vzz_1e21_V_per_m2": -9.59, "asymmetry": 0.59, "isotope": "91Zr", "quadrupole_coupling_size_MHz": 40.8, "highest_NQR_line_MHz": 11.6}, "Zr2": {"Vzz_1e21_V_per_m2": -7.51, "asymmetry": 0.39, "isotope": "91Zr", "quadrupole_coupling_size_MHz": 32.0, "highest_NQR_line_MHz": 9.32}, "Zr3": {"Vzz_1e21_V_per_m2": -5.76, "asymmetry": 0.86, "isotope": "91Zr", "quadrupole_coupling_size_MHz": 24.5, "highest_NQR_line_MHz": 6.63}, "Zr4": {"Vzz_1e21_V_per_m2": -9.85, "asymmetry": 0.59, "isotope": "91Zr", "quadrupole_coupling_size_MHz": 41.9, "highest_NQR_line_MHz": 11.9}, "Zr5": {"Vzz_1e21_V_per_m2": 11.9, "asymmetry": 0.48, "isotope": "91Zr", "quadrupole_coupling_size_MHz": 50.7, "highest_NQR_line_MHz": 14.6}, "Zr6": {"Vzz_1e21_V_per_m2": 12.7, "asymmetry": 0.51, "isotope": "91Zr", "quadrupole_coupling_size_MHz": 54.2, "highest_NQR_line_MHz": 15.6}, "Zr7": {"Vzz_1e21_V_per_m2": 9.9, "asymmetry": 0.89, "isotope": "91Zr", "quadrupole_coupling_size_MHz": 42.1, "highest_NQR_line_MHz": 11.3}, "Zr8": {"Vzz_1e21_V_per_m2": -9.19, "asymmetry": 0.57, "isotope": "91Zr", "quadrupole_coupling_size_MHz": 39.1, "highest_NQR_line_MHz": 11.1}, "Zr9": {"Vzz_1e21_V_per_m2": -5.66, "asymmetry": 0.49, "isotope": "91Zr", "quadrupole_coupling_size_MHz": 24.1, "highest_NQR_line_MHz": 6.92}, "Zr10": {"Vzz_1e21_V_per_m2": -4.4, "asymmetry": 0.22, "isotope": "91Zr", "quadrupole_coupling_size_MHz": 18.7, "highest_NQR_line_MHz": 5.56}, "Zr11": {"Vzz_1e21_V_per_m2": -8.67, "asymmetry": 0.57, "isotope": "91Zr", "quadrupole_coupling_size_MHz": 36.9, "highest_NQR_line_MHz": 10.5}, "Zr12": {"Vzz_1e21_V_per_m2": -11.6, "asymmetry": 0.56, "isotope": "91Zr", "quadrupole_coupling_size_MHz": 49.3, "highest_NQR_line_MHz": 14.0}, "Zr13": {"Vzz_1e21_V_per_m2": 12.2, "asymmetry": 0.46, "isotope": "91Zr", "quadrupole_coupling_size_MHz": 52.0, "highest_NQR_line_MHz": 15.0}, "Zr14": {"Vzz_1e21_V_per_m2": 12.9, "asymmetry": 0.45, "isotope": "91Zr", "quadrupole_coupling_size_MHz": 54.8, "highest_NQR_line_MHz": 15.8}, "Zr15": {"Vzz_1e21_V_per_m2": -11.1, "asymmetry": 0.28, "isotope": "91Zr", "quadrupole_coupling_size_MHz": 47.2, "highest_NQR_line_MHz": 13.9}, "Zr16": {"Vzz_1e21_V_per_m2": -11.2, "asymmetry": 0.15, "isotope": "91Zr", "quadrupole_coupling_size_MHz": 47.5, "highest_NQR_line_MHz": 14.2}, "O1": {"Vzz_1e21_V_per_m2": 1.66, "asymmetry": 0.75, "isotope": "17O", "quadrupole_coupling_size_MHz": 1.03, "highest_NQR_line_MHz": 0.283}, "O2": {"Vzz_1e21_V_per_m2": -1.78, "asymmetry": 0.9, "isotope": "17O", "quadrupole_coupling_size_MHz": 1.1, "highest_NQR_line_MHz": 0.296}, "O3": {"Vzz_1e21_V_per_m2": 1.85, "asymmetry": 0.86, "isotope": "17O", "quadrupole_coupling_size_MHz": 1.15, "highest_NQR_line_MHz": 0.31}, "O4": {"Vzz_1e21_V_per_m2": 2.07, "asymmetry": 0.76, "isotope": "17O", "quadrupole_coupling_size_MHz": 1.28, "highest_NQR_line_MHz": 0.353}, "O5": {"Vzz_1e21_V_per_m2": 2.01, "asymmetry": 0.81, "isotope": "17O", "quadrupole_coupling_size_MHz": 1.25, "highest_NQR_line_MHz": 0.34}, "O6": {"Vzz_1e21_V_per_m2": 1.82, "asymmetry": 0.99, "isotope": "17O", "quadrupole_coupling_size_MHz": 1.13, "highest_NQR_line_MHz": 0.299}, "O7": {"Vzz_1e21_V_per_m2": 1.86, "asymmetry": 0.9, "isotope": "17O", "quadrupole_coupling_size_MHz": 1.15, "highest_NQR_line_MHz": 0.31}, "O8": {"Vzz_1e21_V_per_m2": 1.6, "asymmetry": 0.96, "isotope": "17O", "quadrupole_coupling_size_MHz": 0.991, "highest_NQR_line_MHz": 0.264}, "N1": {"Vzz_1e21_V_per_m2": 1.31, "asymmetry": 0.87, "Vzz_axis": "at 25° to its shortest bond (to Zr)", "isotope": "14N", "quadrupole_coupling_size_MHz": 0.645, "highest_NQR_line_MHz": 0.624}, "N2": {"Vzz_1e21_V_per_m2": -1.11, "asymmetry": 0.89, "Vzz_axis": "at 23° to its shortest bond (to Zr)", "isotope": "14N", "quadrupole_coupling_size_MHz": 0.547, "highest_NQR_line_MHz": 0.531}, "N3": {"Vzz_1e21_V_per_m2": 1.2, "asymmetry": 0.58, "Vzz_axis": "at 59° to its shortest bond (to Zr)", "isotope": "14N", "quadrupole_coupling_size_MHz": 0.593, "highest_NQR_line_MHz": 0.53}, "N4": {"Vzz_1e21_V_per_m2": 1.33, "asymmetry": 0.91, "Vzz_axis": "at 32° to its shortest bond (to Zr)", "isotope": "14N", "quadrupole_coupling_size_MHz": 0.66, "highest_NQR_line_MHz": 0.644}, "N5": {"Vzz_1e21_V_per_m2": 1.34, "asymmetry": 0.82, "Vzz_axis": "at 75° to its shortest bond (to Zr)", "isotope": "14N", "quadrupole_coupling_size_MHz": 0.663, "highest_NQR_line_MHz": 0.634}, "N6": {"Vzz_1e21_V_per_m2": -1.19, "asymmetry": 0.56, "Vzz_axis": "at 35° to its shortest bond (to Zr)", "isotope": "14N", "quadrupole_coupling_size_MHz": 0.586, "highest_NQR_line_MHz": 0.522}, "N7": {"Vzz_1e21_V_per_m2": 1.36, "asymmetry": 0.72, "Vzz_axis": "at 68° to its shortest bond (to Zr)", "isotope": "14N", "quadrupole_coupling_size_MHz": 0.674, "highest_NQR_line_MHz": 0.626}, "N8": {"Vzz_1e21_V_per_m2": 1.19, "asymmetry": 0.84, "Vzz_axis": "at 66° to its shortest bond (to Zr)", "isotope": "14N", "quadrupole_coupling_size_MHz": 0.589, "highest_NQR_line_MHz": 0.564}, "N9": {"Vzz_1e21_V_per_m2": 1.14, "asymmetry": 0.85, "Vzz_axis": "at 64° to its shortest bond (to Zr)", "isotope": "14N", "quadrupole_coupling_size_MHz": 0.561, "highest_NQR_line_MHz": 0.54}, "N10": {"Vzz_1e21_V_per_m2": 1.24, "asymmetry": 0.51, "Vzz_axis": "at 62° to its shortest bond (to Zr)", "isotope": "14N", "quadrupole_coupling_size_MHz": 0.611, "highest_NQR_line_MHz": 0.536}, "N11": {"Vzz_1e21_V_per_m2": 1.03, "asymmetry": 0.81, "Vzz_axis": "at 38° to its shortest bond (to Zr)", "isotope": "14N", "quadrupole_coupling_size_MHz": 0.509, "highest_NQR_line_MHz": 0.484}, "N12": {"Vzz_1e21_V_per_m2": 1.64, "asymmetry": 0.66, "Vzz_axis": "at 73° to its shortest bond (to Zr)", "isotope": "14N", "quadrupole_coupling_size_MHz": 0.813, "highest_NQR_line_MHz": 0.743}, "N13": {"Vzz_1e21_V_per_m2": 1.3, "asymmetry": 0.7, "Vzz_axis": "at 62° to its shortest bond (to Zr)", "isotope": "14N", "quadrupole_coupling_size_MHz": 0.644, "highest_NQR_line_MHz": 0.595}, "N14": {"Vzz_1e21_V_per_m2": 1.13, "asymmetry": 0.17, "Vzz_axis": "at 30° to its shortest bond (to Zr)", "isotope": "14N", "quadrupole_coupling_size_MHz": 0.56, "highest_NQR_line_MHz": 0.443}, "N15": {"Vzz_1e21_V_per_m2": -1.05, "asymmetry": 0.73, "Vzz_axis": "at 58° to its shortest bond (to Zr)", "isotope": "14N", "quadrupole_coupling_size_MHz": 0.52, "highest_NQR_line_MHz": 0.485}, "N16": {"Vzz_1e21_V_per_m2": 1.53, "asymmetry": 0.85, "Vzz_axis": "at 66° to its shortest bond (to Zr)", "isotope": "14N", "quadrupole_coupling_size_MHz": 0.756, "highest_NQR_line_MHz": 0.728}}}, "ground_state": {"method": "r²SCAN", "program": "dft", "energy_above_hull_meV_per_atom": 0, "magnetic_order": "none"}, "notes_on_the_results": {"notes": ["By Löwdin's projections, N12's p orbital along the axis of Vzz holds 1.41 electrons, and the two across it 1.44 each on average; N16's p orbital along the axis of Vzz holds 1.41 electrons, and the two across it 1.44 each on average; N7's p orbital along the axis of Vzz holds 1.41 electrons, and the two across it 1.44 each on average. These counts move charge from anions to cations, so they compare only between sites with like neighbours, and to about 0.03 electron. In our tests an imbalance of under 0.2 electron followed the gradient poorly.", "Where the asymmetry is near 1, Vzz's sign and axis say little."]}, "run_times": {"this_property": ["r²SCAN single point with electric field gradients (40 atoms, 96 k-points): 47 s on 16 vCPUs (AMD EPYC).", "r²SCAN single point (40 atoms, 96 k-points): 81 s on 16 vCPUs (AMD EPYC).", "Together these used 34 vCPU-minutes."]}}